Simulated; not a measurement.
{"formula": "Ba6Ni2In", "space_group": "Immm", "property": "magnetic ground state among collinear orders", "method": {"name": "r²SCAN", "program": "dft", "known_error": "On metals of V to Ni other than oxides and halides in our tests, it told rightly whether a magnet has a net moment or is an antiferromagnet in 82 of 96, made strong magnets' net moments 14% too large on average, and gave moments to 13 of 22 that have no magnetic order. Its competing phases and elements may have used any of our builds. Put on one zero, their energies agreed within 0.13 meV per atom in nine of ten, but about one magnetic run in fifty ended in another state."}, "notes": ["The moments are spins alone, and a site's is that within a sphere whose radius is about 0.4 of its atom's shortest bond.", "A label such as Ba1 counts that element's sites, in the structure's order.", "Moments that are too large can reverse the polarisation's sign, as they do in iron.", "In our tests r²SCAN made most magnetic metals' net moments too large, a few by over half. A weak moment can be several times too large, and even a large one may not be real."], "caution": "Some of these results are doubtful; see the notes after them.", "structure": {"cell": {"a": 10.801, "b": 11.585, "c": 11.697}, "sites": [["Ba", "8l", 0, 0.2958, 0.2161], ["Ba", "8m", 0.1953, 0, 0.1739], ["Ba", "8n", 0.3018, 0.3234, 0], ["Ni", "4g", 0, 0.0985, 0], ["Ni", "4i", 0, 0, 0.4019], ["In", "2b", 0, 0.5, 0.5], ["In", "2d", 0.5, 0, 0.5]], "relaxed_in": "r²SCAN", "starting_structure": "a calculated one from the Alexandria database"}, "values": {"magnetic_order": "ferromagnetic", "kind_of_order_is_decided_in_this_method": true, "net_moment_μB_per_formula_unit": 1.65, "magnetisation_T": 0.053, "site_moments_μB": {"Ba1": 0.07, "Ni1": 0.21, "Ni2": 0.3, "In1": 0.23, "In2": 0.16}, "spin_polarisation_at_fermi_level_percent": -37, "list_of_orders": [{"order": "parallel spins", "energy_meV_per_magnetic_atom": 0}, {"order": "another order (no moment on Ni)", "energy_meV_per_magnetic_atom": 10.7}, {"order": "another order (0.1 μB on Ni)", "energy_meV_per_magnetic_atom": 23}, {"order": "no moments", "energy_meV_per_magnetic_atom": 24}]}, "ground_state": {"method": "r²SCAN", "program": "dft", "energy_above_hull_meV_per_atom": 84}, "notes_on_the_results": {"notes": ["By their coarse meshes of k-points, the list's energies can be several meV off.", "The polarisation is averaged over about 0.1 eV, and is negative since it favours the minority spin.", "DFT often gives a metal weak moments that the real one lacks, so this one's may not be real.", "This is the lowest state found from 15 collinear starts. The list's distances and energies, per Ni, are from rougher runs with fewer k-points, on the structure relaxed from parallel spins. With the two compared states relaxed and with the full k-points, the best other state lies 5.7 meV per Ni higher."]}}